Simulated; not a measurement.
{"formula": "CuGe3P4", "space_group": "Pmn2_1", "property": "plasma frequency and Fermi velocity", "method": {"name": "r²SCAN", "program": "The DFT code and BoltzTraP2 26.3.1", "known_error": "In our tests on 28 metals, its plasma frequencies missed the measured ones by 13% in the median and were mostly too high, most of all in the magnets Fe and FeSn, at 1.7 and 2.6 times the measured."}, "notes": ["BoltzTraP2 interpolated the bands from 300 irreducible k-points. The sums over the Fermi surface are at 300 K, without spin–orbit coupling. The plasma frequency is Drude's, unscreened. All electrons are taken to have one mean free path λ, which isn't calculated. Correlations that make electrons heavier are left out."], "caution": "Some of these results are doubtful; see the notes after them.", "values": {"plasma_frequency_eV": 3.58, "rms_fermi_velocity_1e5_m_per_s": 8.71, "resistivity_times_mean_free_path_1e-16_ohm_m2": 34.8, "lowest_plasma_frequency_eV": 0.94, "highest_plasma_frequency_eV": 6.05, "resistivity_times_mean_free_path_along_best_axis_1e-16_ohm_m2": 12.5, "resistivity_times_mean_free_path_along_worst_axis_1e-16_ohm_m2": 361}, "structure": {"cell": {"a": 8.08, "b": 6.311, "c": 6.117}, "sites": [["Cu", "2a", 0, 0.1714, 0], ["Ge", "2a", 0, 0.8217, 0.497], ["Ge", "4b", 0.2478, 0.326, 0.4948], ["P", "2a", 0, 0.1729, 0.3682], ["P", "2a", 0, 0.8298, 0.8826], ["P", "4b", 0.2416, 0.3194, 0.8808]], "relaxed_in": "r²SCAN", "starting_structure": "a calculated one from the Alexandria database"}, "ground_state": {"method": "r²SCAN", "program": "dft", "energy_above_hull_meV_per_atom": 62, "magnetic_order": "none"}, "notes_on_the_results": {"notes": ["The plasma frequency is 6.05 eV along a, 1.01 along c and 0.94 along b, with a root mean square of 3.58. On their own k-mesh, these sums have 0.13 states per eV and atom at the Fermi level.", "The resistivity times λ is 12.5 × 10⁻¹⁶ Ω m² along a, 284 along c and 361 along b, with a harmonic mean of 34.8.", "Its free electrons move almost only along one direction. Such a metal often opens a gap by a Peierls distortion, which needs a larger cell or less symmetry than the relaxation allows."]}, "run_times": {"this_property": ["r²SCAN single point with band energies, 5 runs (16 atoms, 150 k-points): from 17 s (bands at 54 k-points) to 83 s (bands at 300 k-points) on 16 vCPUs, summing to 3.2 min.", "BoltzTraP2, band interpolation and Boltzmann transport, 3 runs (16 atoms, 6 bands): from 3 s (54 irreducible k-points) to 4 s (300 irreducible k-points) on 4 vCPUs (AMD EPYC), summing to 10 s.", "Together these used 51 vCPU-minutes."]}}